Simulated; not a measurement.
{"fragment": "RhCl(CO)", "formula": "RhCOCl", "covered_by": "CO*, 6 in the cell, or 5.6 a nm²", "face": "Rh(211)", "about": "Part of a network of reactions for the thermal atomic layer deposition of Rh on itself. The slab was cut from the crystal at rev-vdW-DF2's lattice (a = 3.811 Å), and is 8.4 Å thick, with its lowest 50% of atoms held. It has (111) terraces three atoms wide, between (100) steps. In rev-vdW-DF2's tests of this slab with Cl, CO and an adatom, a finer k-mesh than the energies' moved an energy of adsorption by up to 0.02 eV (1.3%), a wider cell (where the site was the same) by 0.006 eV (0.4%), and more held layers by 0.03 eV (1.7%), where the percentages are of those energies' mean size. The clean slab has no moment in rev-vdW-DF2, but r²SCAN+rVV10 has a magnetic state that is 2 meV an atom lower, which isn't used.", "method": "Plane-wave PAW DFT in our DFT code. rev-vdW-DF2 made the structures and vibrations, from starts that learned potentials proposed, and r²SCAN+rVV10, optB88-vdW and RPBE are single points on those structures. optB88-vdW is close kin to rev-vdW-DF2, so their agreement shows little. RPBE has no dispersion, so it binds large fragments too weakly, to the slab and to each other. A star marks what is adsorbed. Energies are electronic, with no zero-point energy unless they say so. PET-MAD ran with D3 dispersion. The slab is Rh72, with its lowest 36 atoms held, in a cell of 1.07 nm² by 25 Å, with a dipole correction. Its k-mesh is 2×2 shifted for structures and 3×3 for energies, which are extrapolated from a Gaussian smearing of 0.2 eV. Each energy had a search for lower electronic states. rev-vdW-DF2's also tested for a magnet, and the other methods have spin only where it found one. In a bond or a structure the slab's atoms are marked (s) and the layer's (l), and z is from the slab's highest atom under the layer alone. Atoms count as bonded within 1.22 times the sum of their covalent radii plus 0.1 Å, and hollows of different stacking aren't told apart. Wavenumbers are with the slab held still, so by the reduced mass the stretch of a bond to one of its atoms is too low, by up to about half where that atom is much the lighter. The layer is held still too, so the stretch of a heavy atom's bond to one of its light atoms can be several times too low. The layer's copies are spectators, and whatever the equation names is added to them. Every structure has that same count, which stay whole on the slab but are arranged anew, and its energy is taken against the layer alone, as its own search arranged it, which needn't be the lowest way. What is added can squeeze the spectators into the rest of a small cell, which can cost more than on a wide face at this coverage. Only a metal atom that is added, bare or in a complex, may bond to spectators, and not if one of its ligands is their like. Any other bond to one counts as another species, and so as another step. Whether such a layer would form, or last at a process's temperature, isn't tested here.", "the_layer_alone_in_rev-vdW-DF2": {"copies_by_their_bonds": {"C to 2 Rh": 6}}, "known_errors": ["Against 9 binding energies of H, O and small molecules on Ru, Rh and Ir, derived from measurements, the mean absolute error was 0.33 eV (29% of the mean size) in rev-vdW-DF2, 0.49 (43%) in r²SCAN+rVV10, 0.33 (29%) in optB88-vdW and 0.29 (25%) in RPBE. In rev-vdW-DF2, all of them were too strong. RPBE's error is mostly that of NH₃ and two alkanes, which it binds too weakly or not at all. In rev-vdW-DF2, 7 differences between them of over 0.2 eV (0.61 on average) were 25% off, and 100% had the right sign. So rev-vdW-DF2 missed our pass mark (0.2 eV and 25%, with differences under 50% off and 85% right in sign). Trends between faces are barely tested. No measured case had a halogen, a precursor or a large ligand, or was on Mo or a compound.", "In all 26 whole reactions that were checked against tabulated enthalpies (of metal halides, carbonyls and RuO₄), all four methods put the way from the gaseous precursor to the film too far uphill, by a mean 1.6 to 1.9 eV a molecule (47% to 57% of the mean size). Their spread doesn't show this error, and how it's shared among the steps is unknown.", "That check is of clean faces. Among spectators only two values were checked, water's binding among O on Ru and CO's barrier to burning among O on Rh (with 0.44 of a layer, against the measured 0.5), and the mean absolute error was 0.18 eV (20% of the mean size) in rev-vdW-DF2, 0.33 (37%) in r²SCAN+rVV10, 0.18 (21%) in optB88-vdW and 0.27 (30%) in RPBE. These are too few for a pass.", "A lower arrangement may exist. A fragment that is no step's reactant has seldom had such a start.", "Of 161 random states and tops on covered faces, a search twice as long from another seed found one lower by over 0.1 eV for 29 (18%), by 1.12 eV at most, and only a higher one for 25. It found one for 1 of the 2 that had none.", "In 14 random cases with no spin in the narrower cells, VASP's r²SCAN+rVV10 gave the saddles' heights over their two ends within 0.008 eV of this program's on average (1.0% of their mean size), and 0.04 eV at worst."], "search": "The learned potential PET-MAD relaxed 68 starts, and then 48 changes to the lowest. Some were set aside, as it bonded to a spectator (20 starts); it broke up (1 start). Another learned potential relaxed the lowest again. DFT relaxed 6 of the proposed structures. The given state is from one that was taken from the path of a step.", "reaction": "Rh(solid) + CH4(g) + H2O(g) + HCl(g) → RhCl(CO)* + 3.5 H2(g)", "its_energy_eV": {"covered": {"rev-vdW-DF2": 0.1, "r²SCAN+rVV10": 0.07, "optB88-vdW": 0.05, "RPBE": 1.46, "range": "1.41 eV, 336% of their mean size (0.05 eV without RPBE)", "signs": "agree"}, "clean": {"rev-vdW-DF2": -0.44, "r²SCAN+rVV10": -0.54, "optB88-vdW": -0.52, "RPBE": 0.43}}, "rise_from_the_clean_face_eV": {"rev-vdW-DF2": 0.54, "r²SCAN+rVV10": 0.6, "optB88-vdW": 0.57, "RPBE": 1.03, "range": "0.49 eV, 72% of their mean size (0.06 eV without RPBE)", "signs": "agree"}, "in_rev-vdW-DF2": {"bonded": "Rh to 5 Rh; C to 2 Rh; Cl to 1 Rh", "bonded_on_the_clean_face": "Rh to 5 Rh; C to 1 Rh; Cl to 2 Rh", "bonds_to_the_slab_Å": {"Rh1–Rh(s)": [2.55, 2.63, 2.66, 2.69, 2.73], "C2–Rh(s)": [2.1, 2.12], "Cl4–Rh(s)": [2.39]}, "own_bonds_Å": {"Rh1–C2": 2.11, "C2–O3": 1.18, "Rh1–Cl4": 2.36}, "bader_charge_e": -0.35, "bader_charges_e": {"Rh1": 0.25, "C2": 0.76, "O3": -1.02, "Cl4": -0.35}, "work_function_eV": {"the_layer_alone": 6.62, "with_it": 6.73}, "wavenumbers_cm-1": "72 92 111 152 161 176 203 228 259 318 358 1795", "to_the_nearest_spectators_Å": ["C2–C(l) 2.89", "C2–C(l) 3.08", "Cl4–C(l) 3.60"], "structure_Å": "Rh1 0.00 0.00 0.68; C2 -1.07 -1.56 1.63; O3 -1.23 -1.70 2.78; Cl4 -0.65 2.16 1.37; Rh(s) 1.21 -0.99 -1.51; Rh(s) -0.90 0.72 -1.59; Rh(s) 1.54 1.54 -0.85; Rh(s) -2.32 -1.03 0.00; Rh(s) -0.18 -2.65 0.07; Rh(s) -0.57 3.24 -0.76; C(l) 0.67 -3.86 1.47; C(l) -4.05 -1.01 1.11; C(l) 2.81 3.16 1.52"}, "doubts": ["Some of these results are doubtful; see the notes after them."], "notes_on_the_results": {"doubts": ["In rev-vdW-DF2 1 of 6 starts of RhCl(CO)* didn't stay as they were. The lowest of those became RhCl* + CO*, 0.08 eV above the given state, which may be short-lived."]}, "run_times": ["a search for a fragment's layers with the learned potential PET-MAD (116 atoms): 4,606 s on 16 vCPUs (AMD EPYC).", "anneals by molecular dynamics, and relaxations with a learned potential, and not DFT (84 atoms): 106 s on one shared H100.", "relaxations with a learned potential, and not DFT, 2 runs (84 to 88 atoms): 2 s each on one shared H100.", "rev-vdW-DF2 relaxation of a slab in our DFT code, 10 runs (84 to 88 atoms): 185 to 465 s each on 16 vCPUs (AMD EPYC, Intel Xeon).", "rev-vdW-DF2 single point on a slab in our DFT code, with a search for lower electronic states, 3 runs (84 to 88 atoms): 34 to 393 s each on 16 vCPUs (AMD EPYC).", "a search for a fragment's poses with the learned potential PET-MAD (76 atoms): 714 s on 16 vCPUs (AMD EPYC).", "a search for a fragment's poses among spectators with the learned potential PET-MAD (88 atoms): 639 s on 16 vCPUs (Intel Xeon).", "r²SCAN+rVV10 single point on a slab in our DFT code, with a search for lower electronic states, 2 runs (84 to 88 atoms): 304 to 353 s each on 16 vCPUs (AMD EPYC, Intel Xeon).", "optB88-vdW single point on a slab in our DFT code, with a search for lower electronic states, 2 runs (84 to 88 atoms): 78 to 94 s each on 16 vCPUs (AMD EPYC, Intel Xeon).", "RPBE single point on a slab in our DFT code, with a search for lower electronic states, 2 runs (84 to 88 atoms): 43 to 53 s each on 16 vCPUs (AMD EPYC).", "rev-vdW-DF2 force constants of an adsorbate by finite differences in our DFT code (88 atoms): 1,165 s on 16 vCPUs (Intel Xeon)."]}